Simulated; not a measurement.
{"formula": "Zr4In3", "space_group": "P6/mmm", "property": "plasma frequency and Fermi velocity", "method": {"name": "r²SCAN", "program": "The DFT code and BoltzTraP2 26.3.1", "known_error": "In our tests on 28 metals, its plasma frequencies missed the measured ones by 13% in the median and were mostly too high, most of all in the magnets Fe and FeSn, at 1.7 and 2.6 times the measured."}, "notes": ["BoltzTraP2 interpolated the bands from 728 irreducible k-points. The sums over the Fermi surface are at 300 K, without spin–orbit coupling. The plasma frequency is Drude's, unscreened. All electrons are taken to have one mean free path λ, which isn't calculated. Correlations that make electrons heavier are left out."], "values": {"plasma_frequency_eV": 3.79, "rms_fermi_velocity_1e5_m_per_s": 5.91, "resistivity_times_mean_free_path_1e-16_ohm_m2": 21.6, "lowest_plasma_frequency_eV": 2.99, "highest_plasma_frequency_eV": 5.02, "resistivity_times_mean_free_path_along_best_axis_1e-16_ohm_m2": 13.4, "resistivity_times_mean_free_path_along_worst_axis_1e-16_ohm_m2": 30.9}, "structure": {"cell": {"a": 5.72, "c": 5.476}, "sites": [["Zr", "2c", "1/3", "2/3", 0], ["Zr", "2e", 0, 0, 0.2349], ["In", "3g", 0.5, 0, 0.5]], "relaxed_in": "r²SCAN", "starting_structure": "a calculated one from the Alexandria database"}, "ground_state": {"method": "r²SCAN", "program": "dft", "energy_above_hull_meV_per_atom": 15, "magnetic_order": "none"}, "notes_on_the_results": {"notes": ["The plasma frequency is 2.99 eV in the ab plane and 5.02 along c, with a root mean square of 3.79. On their own k-mesh, these sums have 0.35 states per eV and atom at the Fermi level.", "The resistivity times λ is 30.9 × 10⁻¹⁶ Ω m² in the ab plane and 13.4 along c, with a harmonic mean of 21.6."]}, "run_times": {"this_property": ["r²SCAN single point with band energies, 2 runs (7 atoms, 7×7×7 k-mesh): 7 s (bands at 50 k-points) and 8 s (bands at 133 k-points) on 4 vCPUs (AMD EPYC).", "r²SCAN single point with band energies, 5 runs (7 atoms, 7×7×7 k-mesh): from 7 s (bands at 270 k-points) to 14 s (bands at 320 k-points) on 16 vCPUs (AMD EPYC), summing to 55 s.", "BoltzTraP2, band interpolation and Boltzmann transport, 4 runs (7 atoms): from 5 s (5 bands, 50 irreducible k-points) to 13 s (6 bands, 728 irreducible k-points) on 4 vCPUs (AMD EPYC), summing to 33 s.", "Together these used 18 vCPU-minutes."]}}